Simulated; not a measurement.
{"film": "amorphous Ga–Zn oxide (Ga:Zn = 1:5)", "defect": "one added H", "method": "Plane-wave PAW DFT in VASP 6.6.1, with the potentials In_d, Ga_d_GW, Zn, O and H, at 450 eV, in a periodic amorphous cell of about 72 metal atoms, made self-consistent at the one k-point (¼, ¼, ¼). Each run begins with a rough one in PBEsol, which in a charged cell gives a BRMIX warning, as it starts from neutral atoms. Every run is a single point at a structure that r²SCAN relaxed in our DFT code, in a cell that a learned potential had quenched. A defect's structure is a minimum from a search about one site. It needn't be the lowest there, nor its charge the stable one. The cell has one defect for about 100 O, and a uniform background cancels any charge. Its O are matched to the perfect film's by the least movement, which also names any vacant site, and a distance from the defect is from the nearest of that site and its H. r²SCAN and LAK are meta-GGAs, and HSE06 is a screened hybrid. A quadrupole coupling, as NMR sees it, is C_Q = eQV_zz/h, where V_zz is the largest principal value in size of the electric field gradient at the nucleus, with the atoms at rest and no spin. η is that tensor's asymmetry, from 0 to 1, and near 1 the sign of C_Q means little. Q is 2.85783 for ²H, −25.58 for ¹⁷O, 772 for ¹¹⁵In, 107 for ⁷¹Ga and 122 for ⁶⁷Zn, in mb (Pyykkö, Mol. Phys. 116, 1328, 2018), the last good to 8%. The cores are frozen, so their polarisation is left out. The atoms described are any H, any hydroxyl's O, the nearest metal to any H on metal and, where electrons are trapped, the nearby metal or pair of metals whose spheres gain most s electrons in r²SCAN. Beside an H, those must also match the metals that hold the electrons in our DFT code. If that leaves no O or no metal, the most changed one is added, which is that within 4 Å whose 1s level the defect moves most, up or down. In, Ga and Zn count as bonded to O within 2.65, 2.35 and 2.5 Å, and to H within 2.45, 2.2 and 2.25, and H to O within 1.3.", "film's_making": "The film is modelled by 7 cubic, periodic and stoichiometric cells of 150 atoms, with no surface and no hydrogen of their own. A learned potential cooled each from a melt, at 30 K/ps from 1,900 to 700 K, at no pressure. Most compositions were cooled more slowly, but those like this one then tend to crystallise. 1 more of this film's cells was dropped for beginning to crystallise. r²SCAN relaxed the cells to zero pressure, though a cube keeps a shear stress of about 1 GPa, and aged them: it put a vacancy (neutral, and +2) or a proton at each O, or a hydride beside each metal atom, relaxed, undid that and relaxed again, and kept any form that was over 0.04 eV lower with no O–O or metal–metal bond. A wider search can still find lower ones. A sputtered or ALD film isn't made so, and its structure may differ.", "known_errors": "Against PySCF's r²SCAN with all electrons in 11 small molecules, the gradients at In, Ga and Zn were on average 10 to 12% too small with the usual potentials, and 2 to 4% with semicore ones, which free the next s and p shells. With either they were about 4% too small at O, and 3% too large at H. In four cells of amorphous InGaZnO₄, semicore potentials raised In's by 10%, Ga's by 9% and Zn's by 4%. No value here is corrected for that. In five defects' cells with the usual potentials, a cutoff of 600 eV or four k-points moved an element's in r²SCAN by under 1% on average. No larger cell was tried, and no second code has repeated a film.", "lab_check": "Against seven measured couplings of Zn, Ga and O in crystalline oxides and hydroxides, r²SCAN's median miss was 20%, which misses our bar of 15%, LAK's 20% and HSE06's 18%. r²SCAN's were 20 to 26% too small at three Ga, 43% at the one Zn, and up to 17% too large at three O. With semicore potentials, which we tried afterwards, its median miss was 18%. We found none at In or H, or in a film.", "series": "Quadrupole couplings: added H atoms in amorphous Ga–Zn oxide (Ga:Zn = 1:5)", "cell": {"name": "cell 2, site 142", "atoms_with_no_defect": "Ga12 Zn60 O78", "side_Å": 12.43, "film's_density_g/cm³": 5.27}, "charge": "+1", "hydrogen_is": "a hydroxyl", "atoms_within_4_Å_of_the_defect_or_described_below,_by_their_numbers_in_this_cell,_xyz_in_Å": "H 150: 0.00 0.00 0.00; O 103: 0.86 0.43 0.06; O 114: -1.27 1.24 -1.49; Zn 57: 0.25 2.22 -0.65; Zn 12: 1.56 -0.18 -1.85; O 131: 0.20 -1.51 -1.94; O 144: -1.05 -2.15 0.74; Zn 18: 1.78 -0.54 1.71; Zn 39: 0.48 -2.60 -0.37; Zn 36: -1.44 -0.63 2.17; O 78: 0.15 0.17 2.87; Zn 40: -1.34 -0.48 -2.56; O 142: -2.86 0.07 1.04; Zn 29: -2.76 1.50 -0.26; O 145: 1.99 -2.34 0.73; Zn 55: -2.75 -1.59 -0.12; Zn 38: 0.03 2.00 2.69; O 138: 0.51 3.11 1.18; O 111: 3.24 0.58 -1.53; O 98: 0.94 0.47 -3.65; O 82: 3.50 0.36 1.48; O 104: -2.91 -1.65 -2.08", "about_this_form": ["The film doesn't go back once this defect is undone, so its changes include a lasting rearrangement."], "nuclei": [{"nucleus": "²H of atom 150", "is": "a hydroxyl's H", "neighbours_(and_how_many_O_each_metal_has)": "nearest O at 0.968 and 2.31 Å; its O has Zn at 2.02 Å (4 O), Zn at 2.11 Å (5 O), Zn at 2.12 Å (4 O)", "C_Q_MHz": {"r²SCAN": 0.294, "LAK": 0.295, "HSE06": 0.296}, "η": {"r²SCAN": 0.02, "LAK": 0.02, "HSE06": 0.02}}, {"nucleus": "¹⁷O of atom 103", "is": "a hydroxyl's O", "neighbours_(and_how_many_O_each_metal_has)": "Zn at 2.02 Å (4 O), Zn at 2.11 Å (5 O), Zn at 2.12 Å (4 O); H at 0.968 Å", "from_the_defect_Å": 0.97, "in_the_perfect_film": "Zn at 1.93 Å (4 O), Zn at 1.96 Å (4 O), Zn at 2.06 Å (5 O), Zn at 2.07 Å (5 O)", "moved_from_there_Å": 0.75, "in_the_perfect_film_in_r²SCAN": {"C_Q_MHz": -3.23, "η": 0.16}, "C_Q_MHz": {"r²SCAN": -6.28, "LAK": -6.7, "HSE06": -6.32}, "η": {"r²SCAN": 0.56, "LAK": 0.5, "HSE06": 0.57}}, {"nucleus": "⁶⁷Zn of atom 57", "is": "the most changed metal within 4 Å", "neighbours": "O at 1.93, 1.99, 2.02 and 2.05 Å; nearest metal Zn at 2.96 Å", "from_the_defect_Å": 2.33, "in_the_perfect_film": "O at 1.93, 1.98, 2.01 and 2.05 Å; nearest metal Zn at 2.81 Å", "moved_from_there_Å": 0.1, "in_the_perfect_film_in_r²SCAN": {"C_Q_MHz": 21.2, "η": 0.73}, "C_Q_MHz": {"r²SCAN": 32.6, "LAK": 33.3, "HSE06": 32.6}, "η": {"r²SCAN": 0.3, "LAK": 0.29, "HSE06": 0.32}}], "other_atoms_within_4_Å": {"columns": "the atom (and its neighbours), its distance from the defect in Å, C_Q in MHz in the perfect film in r²SCAN, the same here in r²SCAN, LAK and HSE06, and η here in r²SCAN", "rows": ["O 114 (Zn4) 2.31 -2.26 -2.00 -1.90 -2.03 0.80", "Zn 12 (4 O) 2.42 27.9 38.4 39.0 39.0 0.90", "O 131 (Zn4) 2.47 2.29 -2.04 -2.02 -2.06 0.86", "O 144 (GaZn3) 2.51 -2.23 -2.47 -2.38 -2.54 0.74", "Zn 18 (5 O) 2.52 10.6 7.6 7.7 7.5 0.91", "Zn 39 (4 O) 2.67 14.0 17.2 17.5 -17.6 0.97", "Zn 36 (4 O) 2.68 27.0 30.0 30.4 30.5 0.30", "O 78 (Zn4) 2.88 1.48 1.77 1.61 1.83 0.58", "Zn 40 (4 O) 2.93 22.6 19.8 20.3 20.1 0.64", "O 142 (Zn4) 3.04 -1.88 -2.25 -2.12 -2.33 0.96", "Zn 29 (4 O) 3.15 17.2 15.5 15.7 15.7 0.07", "O 145 (Zn4) 3.16 2.08 2.22 2.02 2.30 0.17", "Zn 55 (4 O) 3.18 14.7 16.0 16.2 16.2 0.40", "Zn 38 (3 O) 3.36 58.9 53.0 53.7 53.6 0.37", "O 138 (GaZn3) 3.37 -3.29 -3.15 -3.04 -3.25 0.68", "O 111 (GaZn2, was GaZn3) 3.63 -3.90 4.10 3.77 4.30 0.19", "O 98 (Zn4) 3.80 2.73 2.21 2.13 2.29 0.61", "O 82 (GaZn2, was GaZn3) 3.82 -3.45 4.67 4.32 4.86 0.80", "O 104 (GaZn3) 3.94 -2.79 -2.79 -2.66 -2.86 0.55"]}, "run_times": ["r²SCAN ground state, with core levels and field gradients, in VASP, 2 runs (150 to 151 atoms): 541 to 571 s each on 16 vCPUs (AMD EPYC).", "LAK ground state, with core levels and field gradients, in VASP (151 atoms): 747 s on 16 vCPUs (AMD EPYC).", "HSE06 ground state, with core levels and field gradients, in VASP (151 atoms): 2,927 s on 16 vCPUs (Intel Xeon)."]}